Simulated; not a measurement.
{"material": "amorphous SiO₂/largely crystalline HfO₂ with an oxide layer of 75% Y and 25% Ga", "family": "dipole layers between amorphous silica and largely crystalline hafnia", "design": {"dopant": "Ga", "codopant": "Y", "share": 75}, "added_cations_1e14_per_cm2": {"Ga": 1.81, "Y": 5.44}, "method": "Learned potentials made this structure. NEP89 quenched the two films, and PET-MAD relaxed them, and then, with every mass set to 25 u, melted the middle of the stack at 5000 K, held it at 3200 K for 4.5 ps, cooled it to 1400 K in 9 ps and then to 100 K, and relaxed it. r²SCAN at 500 eV (PAW, Γ point, dipole correction) then relaxed it for up to 12 steps, towards 0.12 eV/Å. Atoms tagged 0 stayed where the potentials put them, and those tagged 2 moved as one body. The undoped stacks' and crystalline oxides' values were calculated beforehand in the DFT code, with the same PAW files. A threshold shift is the vacuum step of a blank, which is the same stack with a layer of HfO₂, less this stack's.", "check_against_measurements": "This method missed its check: for six elements, differences between mean shifts were 0.32 V off, where 0.25 was allowed and predicting no change gives 0.44. That supports a large change's direction, and not its size. The other quantities are unchecked. No measured shift was compared for Ga. Measured with Y alone, in other stacks: −0.14 V for 0.1 nm of its oxide, and −0.22 V for 0.7 nm (Zheng et al., IEEE Transactions on Electron Devices, 2022).", "limits": "There is no silicon channel, gate metal or fixed charge, and the layer was put at the interface by hand. The potentials have no explicit long-range electrostatics. PET-MAD's energies favour large dipoles more than r²SCAN's do, so it probably exaggerates differences between layers. The slab's free faces can set its gap. The melt's height is fixed by an assumed volume for each oxide, which the added thickness mostly repeats.", "note": "This is one small glass. Its step scatters from glass to glass by 0.6 to 1.2 V, depending on the layer, so only the mean of many is a prediction. A state's shares are as the DFT code divides it among the atoms, and another division would give other shares.", "zero_of_the_shifts": "The blank only adds HfO₂ to HfO₂, which should shift nothing, yet its vacuum step lies 0.26 ± 0.05 V from that of the stack with no layer, for an unknown cause. So the zero of these shifts is unsure by about that much, and those from the blank were mostly more negative than the measured ones. This layer's mean shift is negative from the blank and positive from the stack with no layer, so the calculation doesn't show which way it moves a threshold.", "threshold_shift_of_all_cells_V": {"mean": -0.229, "standard_error": 0.067, "cells": 128, "mean_from_the_stack_with_no_layer": 0.036}, "r2SCAN": {"vacuum_step_hafnia_less_silica_eV": -1.117, "slab_gap_eV": 4.176, "highest_filled_state_shares": {"O": 0.96, "Si": 0.0, "Hf": 0.04, "Y": 0.0, "Ga": 0.0}, "lowest_empty_state_shares": {"O": 0.5, "Si": 0.0, "Hf": 0.39, "Y": 0.02, "Ga": 0.08}, "threshold_shift_V": 0.201, "largest_force_left_eV_per_angstrom": 0.087, "dopants": {"Ga": {"effective_coordination_number": 4.25, "oxygen_bond_angstrom": 1.886, "share_of_its_oxygens_on_Si": 0.33, "share_of_its_oxygens_on_Hf": 0.33}, "Y": {"effective_coordination_number": 5.08, "oxygen_bond_angstrom": 2.28, "share_of_its_oxygens_on_Si": 0.5, "share_of_its_oxygens_on_Hf": 0.42}}, "Si_O_Si_bridges": 43, "oxygens_on_one_Si": 11, "O_O_bonds": 0}, "structure_from_the_learned_potentials": {"cell_angstrom": [10.5, 10.5, 30.0], "elements": "O O O O O O O O O O Si O O Si O Si O Si Si Si O O Si O Si Si O O O O O O O O O Si Si Si Si O O O O Si Si Si Si O O O O O O Si O Si Si Si O Si Si O O O Si O O O O O O O O O Hf O O Hf O O O O Hf Hf O Hf Hf O O O O O O O Hf Hf Hf O O O Hf O O O O Hf O O O O O Hf Hf O O O O Hf O O O Hf Hf O O Hf Hf O O O Hf O Hf O O Hf Hf O Hf O Hf O O O Y O Y Y O O Ga O O O O Y Y O Ga O O O Y O", "tags": "11111101011001100110110011000111111010000000110010101101010001010100000021221212222211112112111112211221111222121222221121212211222221111121221111111111111111111111", "positions_angstrom": [[3.246, 7.592, 14.29], [2.244, 4.193, 11.51], [8.902, 10.056, 11.048], [0.973, 0.047, 10.929], [3.833, 5.834, 12.886], [8.146, 8.626, 13.104], [4.453, 9.65, 7.21], [8.95, 3.287, 13.584], [8.537, 1.467, 6.762], [9.021, 6.689, 11.471], [3.739, 4.82, 11.614], [7.376, 3.233, 5.449], [0.946, 4.693, 7.451], [3.848, 2.43, 12.806], [5.582, 0.014, 10.951], [6.876, 3.673, 9.372], [5.668, 2.308, 6.974], [5.564, 10.474, 12.559], [1.744, 2.721, 10.975], [7.638, 4.477, 6.49], [7.392, 4.837, 10.364], [6.967, 2.12, 9.906], [7.037, 1.801, 6.234], [3.736, 7.984, 9.269], [10.101, 3.655, 12.492], [10.206, 10.218, 10.031], [4.227, 7.091, 6.863], [0.634, 2.072, 7.042], [2.06, 8.692, 7.344], [9.558, 0.402, 13.585], [4.718, 3.551, 11.966], [3.866, 5.586, 10.236], [7.104, 0.436, 12.937], [9.707, 4.19, 11.027], [8.854, 6.58, 14.194], [10.15, 5.696, 7.474], [2.789, 8.664, 15.465], [1.544, 3.213, 7.78], [5.978, 0.838, 9.621], [6.539, 0.26, 5.857], [0.088, 8.867, 9.176], [5.784, 6.479, 8.839], [7.687, 3.846, 7.988], [4.573, 2.698, 8.1], [4.679, 7.417, 13.176], [4.72, 6.931, 10.006], [0.469, 8.68, 7.594], [9.09, 5.178, 6.349], [5.152, 7.412, 11.493], [5.279, 3.87, 9.014], [4.934, 9.144, 13.183], [10.352, 9.984, 6.818], [2.887, 1.725, 11.646], [8.506, 10.171, 12.611], [9.738, 0.863, 8.949], [9.351, 7.448, 12.882], [5.798, 6.813, 7.232], [8.91, 5.451, 10.435], [4.536, 1.378, 9.056], [9.944, 0.983, 7.348], [3.575, 8.362, 7.68], [5.892, 6.97, 14.175], [6.461, 5.6, 6.403], [9.114, 8.864, 15.864], [6.073, 9.755, 7.073], [4.761, 1.182, 13.335], [9.519, 5.755, 8.968], [6.605, 8.215, 6.921], [3.15, 3.108, 7.439], [6.627, 10.364, 8.489], [1.504, 2.949, 9.368], [10.481, 7.232, 7.077], [4.7, 1.368, 22.734], [4.01, 8.831, 16.574], [1.198, 8.089, 24.124], [1.195, 9.343, 22.54], [9.907, 10.429, 20.792], [6.447, 5.504, 23.023], [1.479, 8.137, 16.287], [1.2, 6.618, 22.736], [6.446, 4.13, 24.493], [8.194, 9.345, 22.541], [9.947, 5.506, 23.023], [4.7, 2.837, 24.125], [8.503, 7.406, 20.229], [1.448, 3.915, 20.386], [9.676, 1.056, 18.786], [10.244, 5.024, 20.969], [8.197, 6.62, 22.733], [8.211, 1.986, 19.759], [3.224, 3.645, 19.098], [1.201, 4.092, 22.544], [3.253, 8.999, 19.87], [3.596, 4.971, 16.29], [7.336, 8.16, 15.189], [10.181, 6.468, 19.61], [1.461, 9.783, 20.238], [2.949, 1.69, 24.551], [2.947, 4.131, 24.502], [6.31, 8.211, 19.248], [7.653, 3.669, 20.485], [9.943, 1.691, 24.551], [2.949, 6.941, 24.551], [6.482, 5.424, 20.854], [1.116, 5.182, 18.685], [4.673, 4.764, 20.116], [6.594, 9.987, 15.514], [6.447, 9.381, 24.499], [8.198, 1.373, 22.725], [4.698, 6.62, 22.732], [9.379, 6.869, 17.795], [9.945, 0.255, 23.024], [4.786, 1.045, 20.115], [6.446, 6.939, 24.55], [9.947, 6.941, 24.549], [4.704, 9.344, 22.538], [4.695, 4.093, 22.542], [2.947, 0.255, 23.023], [5.996, 4.89, 18.358], [0.372, 2.653, 19.271], [1.197, 1.368, 22.74], [10.321, 8.661, 17.333], [4.699, 8.089, 24.123], [2.882, 0.801, 20.842], [2.948, 9.382, 24.492], [8.198, 2.839, 24.12], [4.441, 8.413, 18.518], [5.678, 2.894, 20.271], [8.198, 4.097, 22.538], [6.452, 1.688, 24.548], [8.197, 8.09, 24.124], [9.946, 4.133, 24.495], [6.45, 0.252, 23.023], [2.899, 5.281, 20.978], [4.807, 0.304, 18.308], [7.288, 6.492, 18.609], [7.97, 9.327, 20.342], [9.338, 1.821, 16.962], [1.198, 2.841, 24.128], [8.189, 4.22, 15.947], [2.948, 5.503, 23.028], [9.942, 9.382, 24.496], [0.23, 8.25, 12.928], [8.556, 4.834, 19.085], [9.885, 3.95, 17.463], [2.597, 10.149, 14.819], [8.041, 1.803, 15.143], [5.918, 4.644, 16.182], [3.091, 3.105, 14.036], [6.378, 0.06, 20.853], [9.465, 4.916, 14.728], [0.833, 10.351, 18.388], [8.73, 9.715, 18.538], [6.028, 2.409, 15.817], [6.82, 6.896, 16.719], [1.105, 10.264, 13.032], [2.273, 5.109, 14.496], [3.952, 6.44, 18.785], [2.865, 5.157, 17.922], [0.513, 2.384, 12.03], [0.486, 4.773, 15.854], [0.34, 4.866, 13.288], [4.818, 0.552, 15.978], [0.751, 8.055, 19.478]]}, "structure_after_r2SCAN": {"cell_angstrom": [10.5, 10.5, 30.0], "elements": "O O O O O O O O O O Si O O Si O Si O Si Si Si O O Si O Si Si O O O O O O O O O Si Si Si Si O O O O Si Si Si Si O O O O O O Si O Si Si Si O Si Si O O O Si O O O O O O O O O Hf O O Hf O O O O Hf Hf O Hf Hf O O O O O O O Hf Hf Hf O O O Hf O O O O Hf O O O O O Hf Hf O O O O Hf O O O Hf Hf O O Hf Hf O O O Hf O Hf O O Hf Hf O Hf O Hf O O O Y O Y Y O O Ga O O O O Y Y O Ga O O O Y O", "tags": "11111101011001100110110011000111111010000000110010101101010001010100000021221212222211112112111112211221111222121222221121212211222221111121221111111111111111111111", "positions_angstrom": [[3.42, 7.699, 13.944], [2.368, 4.039, 11.532], [9.04, 10.09, 11.006], [1.115, 0.188, 10.737], [4.011, 5.664, 12.848], [8.246, 8.681, 12.965], [4.453, 9.65, 7.21], [8.952, 3.279, 13.448], [8.537, 1.467, 6.762], [9.052, 6.671, 11.407], [3.859, 4.689, 11.56], [7.376, 3.233, 5.449], [0.946, 4.693, 7.451], [3.949, 2.276, 12.745], [5.65, -0.049, 10.937], [6.876, 3.673, 9.372], [5.668, 2.308, 6.974], [5.808, 10.405, 12.538], [1.796, 2.585, 10.94], [7.638, 4.477, 6.49], [7.363, 4.85, 10.364], [6.965, 2.119, 9.902], [7.037, 1.801, 6.234], [3.736, 7.984, 9.269], [10.094, 3.614, 12.359], [10.293, 10.249, 9.977], [4.227, 7.091, 6.863], [0.634, 2.072, 7.042], [2.06, 8.692, 7.344], [9.729, 0.421, 13.527], [4.817, 3.392, 11.891], [3.876, 5.553, 10.233], [7.295, 0.546, 12.817], [9.667, 4.091, 10.89], [8.964, 6.651, 14.075], [10.15, 5.696, 7.474], [2.948, 8.71, 15.164], [1.544, 3.213, 7.78], [5.978, 0.838, 9.621], [6.539, 0.26, 5.857], [0.088, 8.867, 9.176], [5.784, 6.479, 8.839], [7.687, 3.846, 7.988], [4.573, 2.698, 8.1], [4.843, 7.284, 13.111], [4.705, 6.91, 9.984], [0.469, 8.68, 7.594], [9.09, 5.178, 6.349], [5.152, 7.417, 11.455], [5.279, 3.87, 9.014], [5.542, 9.004, 13.283], [10.352, 9.984, 6.818], [2.944, 1.59, 11.625], [8.677, 10.224, 12.554], [9.738, 0.863, 8.949], [9.443, 7.492, 12.764], [5.798, 6.813, 7.232], [8.9, 5.422, 10.409], [4.536, 1.378, 9.056], [9.944, 0.983, 7.348], [3.575, 8.362, 7.68], [6.013, 6.719, 14.11], [6.461, 5.6, 6.403], [9.126, 8.913, 15.597], [6.073, 9.755, 7.073], [4.876, 1.035, 13.261], [9.519, 5.755, 8.968], [6.605, 8.215, 6.921], [3.15, 3.108, 7.439], [6.627, 10.364, 8.489], [1.504, 2.949, 9.368], [10.481, 7.232, 7.077], [4.953, 1.368, 22.355], [4.176, 8.862, 16.246], [1.451, 8.089, 23.745], [1.448, 9.343, 22.162], [10.162, 10.459, 20.435], [6.699, 5.504, 22.644], [1.603, 8.178, 15.908], [1.453, 6.617, 22.357], [6.699, 4.13, 24.115], [8.447, 9.345, 22.162], [10.2, 5.506, 22.645], [4.952, 2.837, 23.746], [8.725, 7.415, 19.898], [1.685, 3.942, 20.018], [9.916, 1.062, 18.461], [10.495, 5.051, 20.603], [8.45, 6.62, 22.355], [8.446, 2.037, 19.381], [3.425, 3.688, 18.7], [1.454, 4.092, 22.165], [3.448, 8.94, 19.504], [3.697, 5.081, 15.933], [7.294, 8.37, 14.967], [10.378, 6.485, 19.236], [1.689, 9.78, 19.845], [3.202, 1.69, 24.172], [3.2, 4.131, 24.123], [6.515, 8.249, 19.034], [7.863, 3.683, 20.138], [10.196, 1.691, 24.172], [3.202, 6.941, 24.173], [6.698, 5.444, 20.474], [1.303, 5.208, 18.332], [4.902, 4.799, 19.69], [6.747, 10.272, 15.402], [6.7, 9.381, 24.12], [8.451, 1.373, 22.346], [4.95, 6.62, 22.353], [9.529, 6.886, 17.442], [10.198, 0.255, 22.646], [5.03, 1.081, 19.809], [6.699, 6.938, 24.172], [10.2, 6.941, 24.171], [4.956, 9.344, 22.16], [4.948, 4.092, 22.164], [3.2, 0.255, 22.645], [6.183, 4.975, 17.976], [0.62, 2.647, 18.935], [1.449, 1.368, 22.362], [10.436, 8.683, 16.977], [4.952, 8.089, 23.744], [3.125, 0.784, 20.474], [3.201, 9.382, 24.114], [8.45, 2.839, 23.741], [4.692, 8.445, 18.177], [5.898, 2.926, 19.87], [8.45, 4.097, 22.159], [6.705, 1.688, 24.169], [8.45, 8.089, 23.746], [10.199, 4.132, 24.116], [6.703, 0.252, 22.644], [3.145, 5.292, 20.602], [4.99, 0.296, 18.026], [7.478, 6.537, 18.309], [8.174, 9.32, 19.998], [9.496, 1.831, 16.664], [1.45, 2.841, 23.749], [8.274, 4.34, 15.793], [3.201, 5.503, 22.649], [10.195, 9.382, 24.117], [0.309, 8.32, 12.718], [8.754, 4.873, 18.784], [10.01, 3.924, 17.203], [2.741, 10.203, 14.551], [8.048, 1.812, 14.993], [6.03, 4.853, 15.753], [3.19, 2.874, 14.01], [6.638, 0.12, 20.499], [9.519, 4.971, 14.542], [1.056, 10.368, 17.998], [8.939, 9.734, 18.211], [6.054, 2.572, 15.531], [6.845, 7.185, 16.539], [1.243, 10.321, 12.864], [2.311, 4.883, 14.247], [4.152, 6.489, 18.41], [3.028, 5.236, 17.578], [0.554, 2.35, 11.99], [0.586, 4.735, 15.594], [0.343, 4.867, 13.067], [4.861, 0.745, 15.776], [0.921, 8.083, 19.077]]}, "run_times": ["melt and quench of 2 cells with the learned potential PET-MAD, 64 runs (164 atoms): 2,831 to 5,038 s each on 4 vCPUs (AMD EPYC, Intel Xeon).", "r²SCAN relaxation, 128 runs (164 atoms): 103 to 878 s each on 16 vCPUs (AMD EPYC, Intel Xeon).", "HSE06 single point, 4 runs (164 atoms): 434 to 702 s each on 16 vCPUs (AMD EPYC, Intel Xeon)."]}